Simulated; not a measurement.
{"formula": "Cs2Si2Se5", "space_group": "C2/c", "property": "electric field gradients and quadrupole couplings", "method": {"name": "r²SCAN+rVV10", "program": "dft", "known_error": "In our tests on 74 crystals, 83 quadrupole couplings of various elements lay typically 10% from the measured ones, and within 25% four times in five, though small ones can be far off."}, "notes": ["The gradients are for atoms at rest. Vzz is the tensor's principal value of largest size. A coupling is the size of eQVzz/h, for the isotope's tabulated quadrupole moment Q (Stone, IAEA, INDC(NDS)-0833, 2021). A site's number counts its element's sites in the structure's order.", "The remaining notes are on the crystal's structure and ground state.", "The gap in r²SCAN+rVV10 is typically 20 to 30% too narrow, by our tests."], "values": {"sites": {"Cs1": {"Vzz_1e21_V_per_m2": -5.34, "asymmetry": 0.44, "Vzz_axis": "at 31° to its shortest bond (to Se)", "isotope": "133Cs", "quadrupole_coupling_size_MHz": 0.443, "highest_NQR_line_MHz": 0.093}, "Cs2": {"Vzz_1e21_V_per_m2": 3.63, "asymmetry": 0.69, "Vzz_axis": "towards a neighbouring Se", "isotope": "133Cs", "quadrupole_coupling_size_MHz": 0.301, "highest_NQR_line_MHz": 0.061}, "Si1": {"Vzz_1e21_V_per_m2": -2.39, "asymmetry": 0.25}, "Si2": {"Vzz_1e21_V_per_m2": -2.86, "asymmetry": 0.14}, "Se1": {"Vzz_1e21_V_per_m2": -33.5, "asymmetry": 0.51}, "Se2": {"Vzz_1e21_V_per_m2": -32.2, "asymmetry": 0.42}, "Se3": {"Vzz_1e21_V_per_m2": -30.4, "asymmetry": 0.52}, "Se4": {"Vzz_1e21_V_per_m2": 29.5, "asymmetry": 0.12}, "Se5": {"Vzz_1e21_V_per_m2": -32.9, "asymmetry": 0.47}, "Se6": {"Vzz_1e21_V_per_m2": 31.9, "asymmetry": 0.09}}}, "structure": {"cell": {"a": 16.11, "b": 16.287, "c": 9.711, "beta": 107.66}, "sites": [["Cs", "8f", 0.135, 0.0704, 0.1424], ["Cs", "8f", 0.1517, 0.3638, 0.3802], ["Si", "8f", 0.0634, 0.2049, 0.6217], ["Si", "8f", 0.1059, 0.3682, 0.8994], ["Se", "4e", 0, 0.5494, 0.25], ["Se", "4e", 0, 0.8815, 0.25], ["Se", "8f", 0.0442, 0.2833, 0.0313], ["Se", "8f", 0.114, 0.1309, 0.4777], ["Se", "8f", 0.1715, 0.2842, 0.7698], ["Se", "8f", 0.2054, 0.4411, 0.0525]], "relaxed_in": "r²SCAN+rVV10", "starting_structure": "a calculated one from the Materials Project"}, "ground_state": {"method": "r²SCAN+rVV10", "program": "dft", "energy_above_hull_meV_per_atom": 0, "magnetic_order": "none"}, "run_times": {"this_property": ["r²SCAN+rVV10 single point with electric field gradients (36 atoms, 36 k-points): 39 s on 16 vCPUs (AMD EPYC)."]}}